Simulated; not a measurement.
{"formula": "Ir5InGa4", "space_group": "P4/mmm", "property": "optical response and colour of a metal", "method": {"name": "r²SCAN", "program": "dft", "known_error": "In our tests on 21 metals, its reflectance near 633 nm missed the measured one by 4 percentage points in the median, but by 19 to 28 in copper, TiN and AuAl₂, and in an earlier test by 38 in VN."}, "notes": ["The spectrum is that of independent particles, without local fields or spin–orbit coupling. The free electrons' damping isn't calculated, but taken as 0.1 eV. The transitions between bands are smeared by 0.1 eV, and their lifetimes, which would smooth peaks and dips, are left out.", "A reflectance is a flat surface's at normal incidence, and the colour is that of its mirror reflection in daylight. They and ε are means over polarisations. The film is free-standing and has that mean ε, and the sunlight is AM1.5G. The sphere is far smaller than the wavelength, and a value for a range is a mean over photon energy. The dip is the lowest clear local minimum from 390 to 750 nm, and its place is only rough.", "The lowest plasmon is taken as the first energy at which ε₁ rises through zero with an ε₂ under 2, or under 5 if that zero is sharp. The strongest peak of energy loss can lie far higher. Over 8 eV ε₁ often grazes zero, so the plasmon can be many eV wide, and another zero could have counted. Its energy hasn't been tested against measurement."], "values": {"unscreened_plasma_energy_of_free_electrons_eV": 4.99, "least_unscreened_plasma_energy_over_polarisations_eV": 4.82, "polarisation_of_plasmon_and_onset": "none, as they are those of the mean ε", "lowest_plasmon_eV": 19.83, "interband_onset_eV": null, "reflectance_percent": {"450 nm": 41, "550 nm": 47, "633 nm": 49, "650 nm": 50}, "permittivity_at_633_nm": {"ε1": 1.1, "ε2": 15}, "dip_in_reflectance": {"wavelength_nm": 450, "reflectance_percent": 41}, "interband_ε2": {"0.5 eV": 33, "0.75 eV": 31, "1 eV": 26, "1.25 eV": 24, "1.5 eV": 21, "2 eV": 15, "3 eV": 12, "5 eV": 7.6}, "colour_CIELAB": {"L*": 74, "a*": 0, "b*": 6, "C*": 6}, "sunlight_absorbed_by_an_opaque_piece_percent": 45, "daylight_through_a_10_nm_film_percent": 31, "width_of_hyperbolic_range_eV": 0.0, "absorption_of_a_small_sphere_in_water_um2_per_um3": {"400 to 700 nm": 16, "700 to 1350 nm": 6.2}, "mean_interband_ε2_from_800_to_2500_nm": 27}, "structure": {"cell": {"a": 2.999, "c": 16.063}, "sites": [["Ir", "1a", 0, 0, 0], ["Ir", "2g", 0, 0, 0.1889], ["Ir", "2g", 0, 0, 0.3789], ["In", "1d", 0.5, 0.5, 0.5], ["Ga", "2h", 0.5, 0.5, 0.096], ["Ga", "2h", 0.5, 0.5, 0.2893]], "relaxed_in": "r²SCAN", "starting_structure": "a calculated one from the Alexandria database"}, "ground_state": {"method": "r²SCAN", "program": "dft", "energy_above_hull_meV_per_atom": 7, "magnetic_order": "none"}, "notes_on_the_results": {"notes": ["The free electrons' plasma energy is 4.99 eV (5.1 across c and 4.8 along c). The mean ε₁ first rises through zero at 1.87 eV, but with an ε₂ of 16 that is too damped to count as a plasmon. The lowest zero that is sharp, or has little loss, is the plasmon at 19.83 eV.", "Up to 8 eV, the mean ε₂ of the transitions between bands has a local peak of 13 at 7.0 eV. It is already over 1 at 0.3 eV, the lowest energy that is looked at, so no onset is given. A clear window, in which it stays under 1 just above the plasmon, is looked for only where the plasmon lies under 5 eV.", "At 633 nm, by axis, ε is 3.0 + 16i across c and −2.7 + 14i along c. Depending on the polarisation, it reflects 47% across c and 52% along c, a contrast of 5 points.", "The absorption of a small sphere of it in water has no strong, clear peak between 0.5 and 5 eV, but rises to 50 μm² per μm³ by 5 eV. The sphere's plasmon needs ε₁ near −3.5 and a small ε₂.", "From 1.17 eV to 2.55 eV, ε₁ is negative for one polarisation and positive for another, and that is the widest of several such stretches. But to count as hyperbolic it has to be larger in size than ε₂ in both, and no such range is 0.05 eV wide. Within that stretch it comes nearest at 2.25 eV, where ε is 4.1 + 14i across c and −3.6 + 13i along c."]}, "run_times": {"this_property": ["r²SCAN single point with independent-particle optics (10 atoms, 400 k-points, 146 bands, k·p interpolation between the k-points): 99 s on 4 vCPUs (AMD EPYC)."]}}